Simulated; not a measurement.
{"formula": "Ga4SnS7", "space_group": "Pc", "property": "refractive index and optical absorption", "method": {"name": "r²SCAN by independent particles, moved to HSE06's gap, without excitons, local fields, phonons or spin–orbit coupling", "program": "dft", "known_error": "In our tests on 54 crystals with direct gaps over 1.2 eV, it missed the refractive index measured below the gap by 3% on average, while Abbe numbers were about a quarter too high, and absorption near the edge was often only half the measured."}, "notes": ["The onsets share the error of HSE06's gap. In our tests on 150 semiconductors to which it gave 1 to 4 eV, HSE06 missed the measured gap by 0.3 eV on average, and was up to about 1 eV too narrow in ionic ones.", "The remaining notes are on the crystal's structure and ground state.", "The gap in r²SCAN is typically 20 to 30% too narrow, by our tests."], "structure": {"cell": {"a": 7.31, "b": 6.42, "c": 12.515, "beta": 106.36}, "sites": [["Ga", "2a", 0, 0.0605, 0], ["Ga", "2a", 0.2491, 0.4251, 0.508], ["Ga", "2a", 0.3703, 0.2469, 0.2424], ["Ga", "2a", 0.5044, 0.0726, 0.0022], ["Sn", "2a", 0.8489, 0.3677, 0.1984], ["S", "2a", 0.0916, 0.0642, 0.1915], ["S", "2a", 0.2163, 0.2435, 0.9294], ["S", "2a", 0.3629, 0.4198, 0.6924], ["S", "2a", 0.4771, 0.2628, 0.4367], ["S", "2a", 0.6029, 0.0608, 0.1935], ["S", "2a", 0.7325, 0.2586, 0.9565], ["S", "2a", 0.9626, 0.2702, 0.4358]], "relaxed_in": "r²SCAN", "starting_structure": "a measured one from the Crystallography Open Database"}, "values": {"refractive_index_at_long_wavelengths": 2.39, "electronic_permittivity": 5.71, "refractive_index_at_589_nm": 2.52, "refractive_index_at_589_nm_by_polarisation": {"along b": 2.48, "at 4° from a": 2.5, "nearly perpendicular to the ab plane": 2.57}, "birefringence_at_long_wavelengths": 0.059, "birefringence_at_589_nm": 0.083, "abbe_number": 15, "onset_of_direct_absorption_at_1_per_μm_eV": 3.59, "onset_above_band_gap_eV": 0.35, "onset_of_direct_absorption_at_10_per_μm_eV": 3.89, "direct_absorption_at_589_nm_per_μm": 0, "efficiency_of_an_ideal_solar_cell_0.5_μm_thick_by_direct_absorption_percent": 0.9}, "ground_state": {"method": "r²SCAN", "program": "dft", "energy_above_hull_meV_per_atom": 0, "magnetic_order": "none"}, "notes_on_the_results": {"notes": ["Every transition is moved up by 0.54 eV, which makes the least direct gap 3.45 eV, as in HSE06. The band gap in HSE06 is 3.24 eV, and without phonons nothing is absorbed between the two.", "The transition across r²SCAN's least direct gap, at Γ, is weak: its Kane energy 2|p|²/m is 0.49 eV, as a mean over polarisations. The first transition at that point whose mean Kane energy is 1 eV or more lies 0.09 eV higher.", "Some polarisation reaches 1 per μm at 3.51 eV, and at 3.71 eV all of them do, a spread of 0.20 eV. The first polarisation lies along b and the last at 30° from a, 90° apart.", "Up to 10 eV, the mean ε₂, smoothed, has a peak of 9.3 at 6.1 eV."]}, "run_times": {"this_property": ["HSE06 single point with band energies (24 atoms, 24 k-points, bands at 2 k-points): 44 s on 32 vCPUs (AMD EPYC).", "r²SCAN single point with independent-particle optics (24 atoms, 36 k-points, 104 empty bands): 11 min on 4 vCPUs (AMD EPYC).", "r²SCAN single point with independent-particle optics (24 atoms, 36 k-points, 1 k-point for the optics, 47 empty bands): 14 s on 16 vCPUs (AMD EPYC).", "Together these used 69 vCPU-minutes."]}}